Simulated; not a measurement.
{"material": "amorphous BN on 4H-SiC", "family": "amorphous insulators on GaN and silicon carbide", "design": {"channel": "4H-SiC", "host": "B", "guest": null, "share": 0.5, "nitrogen": 1}, "method": "Our DFT code. PAW at 500 eV. The learned potential PET-MAD quenches ten periodic stacks of the insulator and the channel, and six cells of the glass alone, and r²SCAN then relaxes them, the stacks for up to about eight steps. The stacks line up the two sides' potentials. The glass's edges are medians over its cells, from PBE0 with 1/ε∞ of exact exchange, in a snapshot of PET-MAD's zero-point and 300 K vibrations, and the channel's from HSE06 with spin–orbit coupling. By our own rule, each edge of the glass lies beyond a tail of a few levels. VASP's r²SCAN gives ε∞, the channel's lattice and its spin–orbit shift.", "check_against_measurements": {"summary": "Barriers for holes were compared with 18 photoemission values from three groups, mostly of simple oxides on GaN. A change of insulator within one group's values was 0.63 eV off, against 1.03 eV for predicting no change, but among the metal oxides alone it was hardly better than predicting no change. Barriers for electrons failed the same check (1.6 eV off, no better than no change), and oxynitrides, the interface's own dipole and the other properties are unchecked.", "properties": {"barrier for holes": {"bar": "missed, with an error in a change of 0.63 eV, where 0.5 was allowed and predicting no change gives 1.03", "least_change_taken_as_resolved": "0.65 eV"}}, "failed": {"barrier for electrons": "an error in a change of 1.63 eV, against a bar of 0.50 and 1.60 for predicting no change"}}, "known_limit": "Against 12 measured cases on GaN and SiC, ten of this method's conduction edges were within about 0.8 eV, as often high as low. MgO's was about 3 eV too low, and that of an oxide of Al and Ti 1.5 eV too high. So a change in the barrier for electrons between insulators was no better than predicting none.", "no_result": "Only 3 of the 6 cells of the glass could be calculated.", "run_times": ["r²SCAN and HSE06 on the channel's crystal in our DFT code (8 atoms): 8 s on 16 vCPUs (Intel Xeon).", "melt, quench and vibrations of the glass with PET-MAD, 6 runs (156 atoms): 3,615 to 4,183 s each on 4 vCPUs (AMD EPYC).", "r²SCAN relaxation of the glass in our DFT code, with no result, 3 runs: 362 to 430 s each on 16 vCPUs (AMD EPYC).", "r²SCAN relaxation of the glass in our DFT code, 3 runs (156 atoms): 138 to 328 s each on 16 vCPUs (AMD EPYC).", "levels of the glass in our DFT code, once with HSE06 and twice with dielectric-dependent PBE0, 3 runs (156 atoms): 203 to 245 s each on 16 vCPUs (AMD EPYC).", "melt and quench of the insulator on the channel with PET-MAD, 10 runs (328 atoms): 1,544 to 2,569 s each on 16 vCPUs (AMD EPYC)."]}